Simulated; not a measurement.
{"formula": "Na2CaRuO4", "space_group": "Imma", "property": "orbital make-up of the electronic states", "method": {"name": "r²SCAN, with Löwdin's projections of the states", "program": "our DFT code", "known_error": "In our tests on 61 crystals, our DFT code and VASP agreed within 0.05 eV on a centre and 1 point on a share nine times in ten, but another choice of orbitals often changes a share by 10 to 60% of itself, and typically moves a centre by 0.1 eV, or by 0.3 for an early metal's d and 0.7 for a metal's p."}, "notes": ["Our DFT code projects the states on free atoms' orbitals, made orthogonal by Löwdin's method, and our own script averages over energy, so counts and shares are approximate.", "A shell's centre is the mean energy of the middle 80% of its filled states, over all its element's atoms, and its marks are the means around their 10% and 90% points. Its count includes its share of the bonds, so a formally empty shell has one too.", "What a shell has below the lowest energy that is counted, as in the 2s bands of N, O and F, is left out, so its count can be short.", "Energies are from the valence-band top, and states are counted down to −12 eV. A shell may have gaps between its marks, so its centre is a mean and needn't be a level. Weight in a distant band can pull a mark far out, and the centre too.", "The shares of the highest filled and the lowest empty state are means over any states that are degenerate with them. Those within 0.3 eV can differ, since a flatter band nearby can outweigh that state.", "The rest of the states lies in shells that aren't named, such as most elements' outer s, or in no orbital, as between the atoms. Most metals' empty p shells aren't projected on, so their neighbours' counts and shares take in part of that weight.", "The empty d shell of Ca is projected on for the shares, and not for the counts.", "The d shell of Ca is wide enough to take in part of the neighbours' states, so its weight in the filled states can be too high.", "The remaining notes are on the crystal's structure and ground state.", "r²SCAN can choose the wrong magnetic order, or give one to a crystal that really has none."], "caution": "The crystal's structure or ground state is in some doubt; see the notes after the results.", "structure": {"cell": {"a": 6.428, "b": 6.54, "c": 9.1}, "sites": [["Na", "4a", 0, 0, 0], ["Na", "4c", 0.25, 0.25, 0.25], ["Ca", "4b", 0, 0, 0.5], ["Ru", "4d", 0.25, 0.25, 0.75], ["O", "8h", 0, 0.0442, 0.7494], ["O", "8i", 0.2447, 0.25, 0.5328]], "relaxed_in": "r²SCAN", "starting_structure": "a calculated one from the Alexandria database"}, "values": {"filled_shells": {"Ru 4d": {"electrons_per_atom": 6.0, "centre_eV": -3.39, "lower_mark_eV": -5.8, "upper_mark_eV": -0.5}, "O 2p": {"electrons_per_atom": 5.1, "centre_eV": -3.55, "lower_mark_eV": -5.6, "upper_mark_eV": -1.8}}, "shares_within_0.3_eV_of_the_valence_band_top_percent": {"Ru 4d": 72, "O 2p": 25, "Ca 3d": 1, "the rest": 2}, "shares_within_0.3_eV_of_the_conduction_band_bottom_percent": {"Ru 4d": 68, "O 2p": 28, "Ca 3d": 2, "the rest": 3}, "shares_of_the_highest_filled_state_percent": {"Ru 4d": 69, "O 2p": 29, "the rest": 2}, "shares_of_the_lowest_empty_state_percent": {"Ru 4d": 70, "O 2p": 22, "Ca 3d": 2, "the rest": 6}}, "ground_state": {"method": "r²SCAN", "program": "our DFT code", "energy_above_hull_meV_per_atom": 25, "magnetic_order": "antiferromagnetic"}, "notes_on_the_results": {"notes": ["The remaining notes are on the crystal's structure and ground state.", "Without a U, the gap in r²SCAN of a compound with moments on an open d shell can be several times too narrow.", "The ground state leaves out spin–orbit coupling, which is strong on Ru, and can change or remove the moments, and with them the order and any gap."]}, "run_times": {"this_property": ["Our DFT code, r²SCAN single point with density of states, 2 runs (32 atoms, 100 k-points, 486-point k-mesh for the density of states, spin-polarised): 84 s to 2.0 min each on 16 vCPUs (Intel Xeon).", "Of these, the runs added for the analysis of the shells (methods run: r²SCAN) used 22 vCPU-minutes.", "Of these, the runs added for the analysis of the band edges (methods run: r²SCAN) used 32 vCPU-minutes.", "A calculation may also rest on runs that weren't added for it."]}}